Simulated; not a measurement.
{"formula": "Ca2Al2O5", "space_group": "Ima2", "property": "orbital make-up of the electronic states", "method": {"name": "r²SCAN, with Löwdin's projections of the states", "program": "our DFT code", "known_error": "In our tests on 61 crystals, our DFT code and VASP agreed within 0.05 eV on a centre and 1 point on a share nine times in ten, but another choice of orbitals often changes a share by 10 to 60% of itself, and typically moves a centre by 0.1 eV, or by 0.3 for an early metal's d and 0.7 for a metal's p."}, "notes": ["Our DFT code projects the states on free atoms' orbitals, made orthogonal by Löwdin's method, and our own script averages over energy, so counts and shares are approximate.", "A shell's centre is the mean energy of the middle 80% of its filled states, over all its element's atoms, and its marks are the means around their 10% and 90% points. Its count includes its share of the bonds, so a formally empty shell has one too.", "What a shell has below the lowest energy that is counted, as in the 2s bands of N, O and F, is left out, so its count can be short.", "Energies are from the valence-band top, and states are counted down to −12 eV. A shell may have gaps between its marks, so its centre is a mean and needn't be a level. Weight in a distant band can pull a mark far out, and the centre too.", "The shares of the highest filled and the lowest empty state are means over any states that are degenerate with them. Those within 0.3 eV can differ, since a flatter band nearby can outweigh that state.", "The empty d shell of Ca is projected on for the shares, and not for the counts.", "The d shell of Ca is wide enough to take in part of the neighbours' states, so its weight in the filled states can be too high.", "The remaining notes are on the crystal's structure and ground state.", "The measured crystal that matches it was made under high pressure, and may be only metastable at normal pressure.", "The gap in r²SCAN is typically 20 to 30% too narrow, by our tests."], "caution": "Some of these results are doubtful; see the notes after them.", "values": {"filled_shells": {"Al 3p": {"electrons_per_atom": 0.7, "centre_eV": -3.97, "lower_mark_eV": -5.3, "upper_mark_eV": -2.3}, "O 2p": {"electrons_per_atom": 5.3, "centre_eV": -2.59, "lower_mark_eV": -5.0, "upper_mark_eV": -0.9}}, "shares_within_0.3_eV_of_the_valence_band_top_percent": {"O 2p": 94, "Ca 3d": 5, "the rest": 1}, "shares_within_0.3_eV_of_the_conduction_band_bottom_percent": {"O 2p": 7, "Al 3p": 6, "Ca 3d": 5, "the rest": 83}, "shares_of_the_highest_filled_state_percent": {"O 2p": 95, "Ca 3d": 4, "the rest": 1}, "shares_of_the_lowest_empty_state_percent": {"O 2p": 4, "Ca 3d": 4, "Al 3p": 3, "the rest": 89}}, "structure": {"cell": {"a": 14.376, "b": 5.403, "c": 5.227}, "sites": [["Ca", "8c", 0.1073, 0.0245, 0], ["Al", "4a", 0, 0, 0.4937], ["Al", "4b", 0.25, 0.5745, 0.043], ["O", "4b", 0.25, 0.6364, 0.3795], ["O", "8c", 0.0103, 0.7477, 0.2448], ["O", "8c", 0.1412, 0.0561, 0.4794]], "relaxed_in": "r²SCAN", "starting_structure": "a measured one from the Crystallography Open Database"}, "ground_state": {"method": "r²SCAN", "program": "our DFT code", "energy_above_hull_meV_per_atom": 0, "magnetic_order": "none"}, "notes_on_the_results": {"notes": ["The rest of the states lies in shells that aren't named, such as most elements' outer s, or in no orbital, as between the atoms. At the conduction-band bottom it is so large that the named shells are a poor description. Most metals' empty p shells aren't projected on, so their neighbours' counts and shares take in part of that weight."]}, "run_times": {"this_property": ["Our DFT code, r²SCAN single point with density of states, 2 runs (18 atoms, 5×5×5 k-mesh, 11×11×11 k-mesh for the density of states): 21 to 24 s each on 16 vCPUs (AMD EPYC).", "Of these, the runs added for the analysis of the shells used 5.6 vCPU-minutes.", "Of these, the runs added for the analysis of the band edges used 6.4 vCPU-minutes."]}}